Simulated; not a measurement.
{"property": "adsorption energy beyond DFT", "adsorbate": "H2S", "adsorbate_name": "hydrogen sulfide", "adsorbate_formula": "H2S", "surface": "dried amorphous SiO₂, with strained, exposed Si and 1.4 free OH per nm²", "series": ["Adsorption of the hydrides of Si, P, S and Cl on dried amorphous SiO₂, with strained, exposed Si and 1.4 free OH per nm², changing the element", "Adsorption of H2S and the thiols, RSH, on dried amorphous SiO₂, with strained, exposed Si and 1.4 free OH per nm², changing the group R", "Adsorption of H2S on amorphous SiO₂, changing how the surface is ended"], "definition": "The energy of the slab with one adsorbate, less those of the relaxed clean slab and the free adsorbate, so that a negative one means binding. It has no zero-point, thermal or spin–orbit term.", "slab": "The slab was cut from a glass that the learned potential PET-MAD-S 1.6 quenched from the melt, and that r²SCAN+rVV10 relaxed to zero stress. Its lower part is held, and the cut bonds there are capped with H or OH. That potential chose which silanols to condense, and annealed the top, and r²SCAN+rVV10 then chose among several forms. Its cell has 58 O, 29 Si and 8 H, and one adsorbate on one side, which is 0.69 per nm².", "structures": "A value beyond DFT is from single points on r²SCAN+rVV10's lattice and structures, and not at its own minimum. The structure with the adsorbate is the lowest found in which it stays whole, from poses that learned potentials proposed. Its S is bonded to 1 Si of the surface.", "methods": {"RPA": "Exact exchange and the RPA's correlation on PBEsol's orbitals, with PAW, cutoffs of 570 eV for the orbitals and 200 eV for the response, and the DFT code's own corrections for that cutoff and for the mesh. It takes the whole slab, without spin, in a cell 22 Å high, with the Γ point, and the free adsorbate in a box. rSE adds renormalised single excitations.", "CCSD(T)-corrected": "The slab's value in RPA+rSE, plus CCSD(T)'s less RPA+rSE's on the slab's atoms that lie round the adsorbate, which are cut alike from the clean slab. With H on their 17 cut bonds they make a cluster of 2 separate pieces, H16O10Si8 and H2O. CCSD(T) is MP2, extrapolated from triple- and quadruple-zeta sets with half of the counterpoise correction, plus its difference from MP2 in the smaller set, with frozen cores, frozen natural orbitals and a tolerance of 1 meV. The sets are correlation-consistent, with diffuse functions on O and S. The cluster's RPA is extrapolated like its MP2, and its functionals take the larger set.", "the functionals": "Plane-wave PAW DFT, with a dipole correction and Gaussian smearing of 0.01 eV, extrapolated to none. r²SCAN+rVV10 relaxed the slabs at a cutoff of 570 eV with the Γ point. rev-vdW-DF2, RPBE-D3, HSE06-D3 and ωB97M-V are self-consistent single points on those structures, at 510 eV (570 for ωB97M-V). D3 is the dftd3 library's, with zero damping for RPBE and Becke–Johnson damping for HSE06. The free adsorbate is in a box, at Γ. The DFT code's cutoffs are the middle of a smooth edge, and its single points have its search for lower electronic states. The slab's runs have no spin, and that with the adsorbate was tested for a magnetic state."}, "known_errors": {"beyond DFT": "Against 14 measured energies of small molecules on hydroxylated silica, CCSD(T)-corrected erred by 0.43 eV (79%) on average, nearly all by binding too strongly, which missed our marks; r²SCAN+rVV10 erred by 0.51 eV (95%) in the same cases. All but one set a powder against the best site of one patch of glass, which is a hollow or a strained Si. In tests of convergence alone, a finer mesh or a higher response cutoff moved the RPA by 0.01 eV (1%) on average. A larger cluster moved the corrected value by 0.01 eV (1%). It also keeps the difference between RPA+rSE in plane waves and in Gaussians, which was 0.02 eV (2%) on average and 0.09 eV at most.", "the functionals": "Against 14 measured energies of small molecules on hydroxylated silica, r²SCAN+rVV10 failed our check. It missed them by 0.51 eV on average (95% of their mean), mostly binding too strongly, and changes between like cases by 0.30 eV (326%). The other methods' errors in the energies were 83% in rev-vdW-DF2, 78% in RPBE-D3, 101% in HSE06-D3 and 93% in ωB97M-V. All but one of those cases set a powder against the best site of a small patch of glass, which has deep hollows and strained Si. They leave out additions across a Si–O bond, by a rule made after the first results. On quartz, the one crystal, r²SCAN+rVV10's error was 5%. In 76 adsorptions of molecules on silicon and, less often, its oxide and nitride, mostly weak ones, the mean differences from our values corrected to CCSD(T) were 8% (0.05 eV) for r²SCAN+rVV10, 10% for rev-vdW-DF2, 12% for ωB97M-V, 15% for RPBE-D3 and 17% for HSE06-D3. In 70 random cases, two searches that were at least as thorough as this one differed by over 0.05 eV in five (by up to 1.2 eV, or about 50%), and in a sixth only one of them found a minimum with the molecule whole. So a lower structure is missed in a few per cent or more. In 25 cases, 1.3 to 2 times the area moved the energy by 0.02 eV on average (1%), and 0.19 at most. In 27 cases on nine crystalline faces, a slab half as thick again moved it by 0.01 eV on average (1%) and 0.08 at most, but on rutile TiO₂(110) the thickness moved it by up to 0.3 eV (12%). "}, "notes": ["This is one patch of 1.5 nm² of one glass, whose sites differ from each other and from other patches'. It has strained small rings, and hollows about 5 Å deep. Its two silanols are a vicinal pair, with no hydrogen bond. One top Si is strongly flattened, and may be unusually reactive.", "The energies here count from a higher, metastable form."], "by_how_much_each_binds_more_than_that_CCSD(T)_value_percent": {"RPA+rSE": 17, "RPA": -14, "r²SCAN+rVV10": 19, "rev-vdW-DF2": 12, "RPBE-D3": 0, "HSE06-D3": 26, "ωB97M-V": 2}, "parts_of_RPA+rSE_eV": {"without_correlation": 0.33, "RPA_correlation": -0.69, "single_excitations": -0.13}, "the_cluster": {"adsorption_energy_on_it_alone_eV": {"r²SCAN+rVV10": -0.21, "ωB97M-V": -0.13, "Hartree–Fock": 0.41, "MP2": -0.18, "RPA": -0.05, "RPA+rSE": -0.19, "CCSD(T)": -0.12}, "the_slab's_CCSD(T)_value_with_r²SCAN+rVV10_in_place_of_RPA+rSE_eV": -0.41, "whole_counterpoise_correction_of_extrapolated_MP2_eV": 0.008, "largest_T1_diagnostic": 0.013, "structure": {"about": "In Å, with z along the outward normal. The cluster's last 17 H are its caps.", "adsorbate": ["S 0.00 0.00 0.00", "H 1.30 0.01 -0.33", "H 0.01 1.26 0.47"], "cluster": ["Si -3.00 -0.55 -4.85", "Si 0.19 2.10 -4.54", "Si 3.80 0.16 -4.38", "O 2.27 -0.28 -4.07", "Si 1.25 -1.47 -3.64", "O -4.27 -0.35 -3.87", "O 2.21 -2.65 -3.06", "O 0.08 1.36 -3.12", "O 0.09 -0.99 -2.58", "Si -4.01 -0.08 -2.24", "Si -0.91 0.36 -2.20", "O 4.40 -2.62 -1.67", "Si -2.91 2.62 -1.92", "Si 3.14 -3.61 -2.15", "O -4.11 1.47 -1.66", "O -1.58 1.79 -1.53", "O -2.40 -0.47 -2.07", "O -2.61 4.12 -1.31", "O 1.83 5.14 -0.69", "H 1.46 4.26 -0.70", "H -3.22 -0.72 -6.31", "H -2.27 0.73 -4.59", "H -2.12 -1.69 -4.49", "H 0.13 1.03 -5.57", "H 1.43 2.91 -4.66", "H -0.97 2.99 -4.83", "H 4.21 -0.29 -5.73", "H 3.86 1.64 -4.30", "H 4.69 -0.47 -3.37", "H 0.59 -2.02 -4.85", "H -5.12 -0.92 -1.72", "H 5.06 -2.11 -2.15", "H -3.24 2.95 -3.33", "H 2.12 -4.29 -1.31", "H 3.82 -4.78 -2.76", "H -2.31 4.99 -1.60", "H 1.39 5.79 -1.24"]}}, "run_times": ["r²SCAN+rVV10 and ωB97M-V on capped clusters or the free adsorbate, in a quadruple-zeta basis, in the DFT code (40 atoms): 13 s on one H200.", "r²SCAN+rVV10 and ωB97M-V on capped clusters or the free adsorbate, in a quadruple-zeta basis, in the DFT code (3 atoms): 3 s on 16 vCPUs (AMD EPYC).", "MP2 on capped clusters or the adsorbate, in triple- and quadruple-zeta bases, in the DFT code (40 atoms): 116 s on one H200.", "MP2 on capped clusters or the adsorbate, in triple- and quadruple-zeta bases, in the DFT code (3 atoms): 4 s on 16 vCPUs (AMD EPYC).", "the RPA on PBEsol's orbitals, for capped clusters or the adsorbate, in triple- and quadruple-zeta bases, in the DFT code (40 atoms): 101 s on one H200.", "the RPA on PBEsol's orbitals, for capped clusters or the adsorbate, in triple- and quadruple-zeta bases, in the DFT code (3 atoms): 4 s on 16 vCPUs (AMD EPYC).", "CCSD(T) on capped clusters or the free adsorbate, in a triple-zeta basis, in the DFT code (40 atoms): 32 s on one H200.", "CCSD(T) on capped clusters or the free adsorbate, in a triple-zeta basis, in the DFT code (3 atoms): 2 s on 16 vCPUs (AMD EPYC).", "the RPA on PBEsol's orbitals, in the DFT code, 2 runs (3 to 98 atoms): 19 to 67 s each on one H200.", "the RPA on PBEsol's orbitals, in the DFT code (95 atoms): 72 s on one H100."]}